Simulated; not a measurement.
{"formula": "BaMgMnS3", "space_group": "Cmcm", "property": "lattice thermal conductivity", "of": {"temperature_K": 300}, "method": {"name": "the phonons' Boltzmann equation with three-phonon, four-phonon and isotope scattering but none by spins, and wave-like tunnelling between branches, on forces from r²SCAN", "program": "The DFT code, phono3py 4.13 and FourPhonon 1.3, with our own scripts for the force constants", "known_error": "In our test of r²SCAN near 300 K on 7 crystals with such strongly damped phonons, it was typically a factor of 1.4 from the measured value, and mostly too low. None of those was a metal or a magnet, or held hydrogen."}, "notes": ["The crystal is taken as perfectly ordered, and any mixing of its elements on one kind of site, as in a solid solution, would usually lower the conductivity, and greatly if their masses differ widely.", "The conductivity is a mean over directions, for the perfect lattice as it is at 0 K, whether or not that survives to this temperature.", "The force constants were fitted to the forces in 58 randomly displaced supercells, with Born charges found by perturbation theory with PBEsol+U, on the crystal as relaxed in that, with a U of 3.9 eV on Mn.", "The strongest bonds set the cubic forces' share, which says little of a loosely held atom.", "The carriers' medians are weighted by the heat that each mode carries, and that of the free path needn't be the product of the other two. These medians follow whichever modes still carry the heat, so more scattering can raise them.", "Branches are counted from the lowest at each wavevector.", "The phonons' mesh has 750 wavevectors, and a listed mode's share of the heat is that of all its equivalent wavevectors together. The modes nearest Γ also stand for the longer waves that the mesh misses, so their shares, and those of the lowest frequencies, depend on the mesh.", "Tunnelling between branches is in the conductivity, and is left out of the shares of the heat and of the medians.", "An element's sites are numbered in the order in which the structure lists them.", "The heat capacity and the diffusivity too are the vibrations' alone.", "Wavevectors q are in the reciprocal axes of the conventional cell.", "The remaining notes are on the crystal's structure and ground state.", "r²SCAN can choose the wrong magnetic order, or give one to a crystal that really has none."], "caution": "Some of these results are doubtful; see the notes after them.", "values": {"conductivity_W_per_m_K": 1.6, "conductivity_by_axis_W_per_m_K": {"a": 2.0, "b": 1.5, "c": 1.3}, "isotopically_pure_conductivity_W_per_m_K": 1.6, "conductivity_in_100_nm_grains_W_per_m_K": 1.3, "conductivity_by_axis_within_one_100_nm_grain_W_per_m_K": {"a": 1.7, "b": 1.0, "c": 1.1}, "frequency_below_which_heat_is_carried_in_100_nm_grains_cm-1": {"50%": 72, "90%": 196}, "percent_of_heat_by_the_lowest_three_branches_in_100_nm_grains": 44, "lattice_thermal_diffusivity_mm2_per_s": 0.95, "isochoric_heat_capacity_MJ_per_m3_K": 1.69, "heat_carriers": {"median_free_path_nm": 8.8, "median_speed_km_per_s": 2.2, "median_lifetime_ps": 4.0, "percent_of_heat_capacity_that_carries_half_the_heat": 1.2}, "frequency_below_which_heat_is_carried_cm-1": {"50%": 53, "90%": 175}, "percent_of_heat_by_frequency_cm-1": {"0 to 25": 26, "25 to 50": 23, "50 to 75": 15, "75 to 100": 13, "100 to 125": 8, "125 to 150": 3, "150 to 175": 3, "175 to 200": 3, "200 to 225": 2, "225 to 250": 1, "over 250": 5}, "percent_of_heat_by_branch": {"1": 13, "2": 19, "3": 24, "4": 3, "5": 4, "6": 6, "7 to 36": 31}, "modes_that_carry_the_most_heat": [{"branch": 3, "at": "q = (0, 1/5, 0)", "equivalent_wavevectors": 2, "frequency_cm-1": 24, "speed_km_per_s": 4.8, "lifetime_ps": 77, "percent_of_heat": 7.4}, {"branch": 2, "at": "q = (1/15, 1/5, 0)", "equivalent_wavevectors": 4, "frequency_cm-1": 20, "speed_km_per_s": 2.7, "lifetime_ps": 75, "percent_of_heat": 4.5}, {"branch": 3, "at": "q = (1/15, 0, 0)", "equivalent_wavevectors": 2, "frequency_cm-1": 27, "speed_km_per_s": 4.9, "lifetime_ps": 25, "percent_of_heat": 3.0}, {"branch": 1, "at": "q = (0, 1/5, 1/5)", "equivalent_wavevectors": 4, "frequency_cm-1": 23, "speed_km_per_s": 2.8, "lifetime_ps": 29, "percent_of_heat": 2.2}, {"branch": 2, "at": "q = (0, 0, 1/5)", "equivalent_wavevectors": 2, "frequency_cm-1": 20, "speed_km_per_s": 2.8, "lifetime_ps": 34, "percent_of_heat": 1.8}, {"branch": 1, "at": "q = (1/15, 0, 0)", "equivalent_wavevectors": 2, "frequency_cm-1": 16, "speed_km_per_s": 2.8, "lifetime_ps": 39, "percent_of_heat": 1.5}, {"branch": 3, "at": "q = (1/15, 1/5, 0)", "equivalent_wavevectors": 4, "frequency_cm-1": 37, "speed_km_per_s": 4.9, "lifetime_ps": 6.7, "percent_of_heat": 1.3}, {"branch": 1, "at": "q = (1/15, 1/5, 0)", "equivalent_wavevectors": 4, "frequency_cm-1": 18, "speed_km_per_s": 2.5, "lifetime_ps": 24, "percent_of_heat": 1.3}], "heat_capacity_weighted_anharmonic_linewidth_percent_of_frequency": 4.4, "cubic_forces_at_classical_thermal_displacements_percent_of_harmonic": 20, "four_phonon_percent_of_heat_carrying_phonons_scattering": 11, "tunnelling_percent_of_conductivity": 12}, "structure": {"cell": {"a": 4.037, "b": 13.673, "c": 9.859}, "sites": [["Ba", "4c", 0, 0.2517, 0.25], ["Mg", "4a", 0, 0, 0], ["Mn", "4c", 0, 0.5276, 0.25], ["S", "4c", 0, 0.9345, 0.25], ["S", "8f", 0, 0.3733, 0.5555]], "relaxed_in": "r²SCAN", "starting_structure": "a calculated one from the Open Quantum Materials Database"}, "ground_state": {"method": "r²SCAN", "program": "dft", "energy_above_hull_meV_per_atom": 51, "magnetic_order": "antiferromagnetic"}, "notes_on_the_results": {"notes": ["The forces are those of the antiferromagnetic state that was calculated, at 0 K. Its spins then have less symmetry than the crystal, so the fit averages the force constants over their domains, and misses the harmonic forces by 0.7%. Heat that the spins carry is left out, and so is their scattering of phonons. That scattering would lower the lattice's part, above all where the spins are disordered. In our test at 300 K, MnF₂, MnO and MnTe, and NiO and Fe₂O₃ with a U, came out at 0.7 to 1.4 times their measured conductivities, but Cr₂O₃ at 3.4 times.", "The conductivity would be 11% higher without four-phonon scattering, and unchanged in the relaxation-time approximation.", "Our own correction for the longest sound waves, which phono3py's mesh samples poorly, gives 10% of the conductivity.", "The grains' walls are taken to scatter every phonon. The conductivity in grains includes 0.19 W/(m K) of tunnelling, which was calculated again with the walls' scattering added to the modes' widths. The values by axis within one grain include tunnelling.", "Tunnelling isn't calculated again for the mean values without four-phonon scattering and with one isotope of each element, but is held at 0.19 W/(m K).", "By the fitted force constants, the lowest optical mode at Γ is 59 cm⁻¹, moving the atoms mostly along a, with 82% of its kinetic energy on Ba and 11% on S; and the lowest mode of the waves that double the cell, at q = (0, 0, 1/2), is 33 cm⁻¹, moving the atoms mostly along b, with 54% of its kinetic energy on Ba, 26% on S (18% on S2) and 14% on Mn. Under 40 cm⁻¹ the fit can be off by tens of cm⁻¹, and can hide a weak instability. A mode can be low because its atoms are heavy, so these shares needn't show which atom is held most loosely.", "At 300 K its phonons are strongly damped. Heat then also shifts their frequencies, which is left out, and can change the value by a third or more.", "A separate calculation of its harmonic spectrum, by frozen waves, found no imaginary mode at its own wavevectors.", "The remaining notes are on the crystal's structure and ground state.", "Without a U, the gap in r²SCAN of a compound with moments on an open d shell can be several times too narrow."]}, "run_times": {"this_property": ["Drawing of randomly displaced supercells: 2 s on 4 vCPUs (AMD EPYC).", "r²SCAN single point, 62 runs (spin-polarised): from 17 s (72 atoms, 6 k-points) to 2.1 min (72 atoms, 12 k-points) on 16 vCPUs, summing to 51 min.", "PBEsol+U single point (24 atoms, 20 k-points, spin-polarised): 12 s on 4 vCPUs (AMD EPYC).", "PBEsol+U single point (24 atoms, 72 k-points, spin-polarised): 19 s on 16 vCPUs (Intel Xeon).", "PBEsol+U relaxation (24 atoms, 20 k-points, spin-polarised, 6 steps): 24 s on 16 vCPUs (Intel Xeon).", "PBEsol+U single point with band energies, 3 runs (24 atoms, 72 k-points, spin-polarised): from 17 s (bands at 19 k-points) to 33 s (bands at 42 k-points) on 16 vCPUs, summing to 80 s.", "PBEsol+U DFPT permittivity and Born charges with their ground state (24 atoms, 36 k-points, further k-points of its own for the field's response, spin-polarised): 67 s on 16 vCPUs (AMD EPYC).", "phono3py and FourPhonon, phonon Boltzmann transport with three-phonon scattering and randomly sampled four-phonon processes, after a fit of force constants to given forces (12 atoms, 750 three-phonon q-points): 4.8 min on 16 vCPUs (AMD EPYC).", "Together these used 16 vCPU-hours."]}}